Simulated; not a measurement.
{"fragment": "Al(N(CH3)2)I", "formula": "AlC2H6NI", "face": "Al₃Ta(110)", "about": "Part of a network of reactions for the thermal atomic layer deposition of Al3Ta on itself. The slab was cut from the crystal at rev-vdW-DF2's lattice (a = 3.846, c = 8.550 Å), and is 8.1 Å thick, with its lowest 57% of atoms held and Al outermost. In rev-vdW-DF2 it had the lowest surface energy of 23 endings of 9 low-index faces that aren't polar, each in its smallest cell, at chemical potentials midway between those of the film's equilibria with its two neighbouring solids. In rev-vdW-DF2's tests of this slab with Cl, CO and an adatom, a finer k-mesh than the energies' moved an energy of adsorption by up to 0.01 eV (0.7%), a wider cell (where the site was the same) by 0.01 eV (0.6%), and more held layers by 0.04 eV (2.3%), where the percentages are of those energies' mean size.", "method": "Plane-wave PAW DFT. rev-vdW-DF2 made the structures and vibrations, from starts that learned potentials proposed, and r²SCAN+rVV10, optB88-vdW and RPBE are single points on those structures. optB88-vdW is close kin to rev-vdW-DF2, so their agreement shows little, and RPBE has no dispersion, so it binds large fragments too weakly. A star marks what is adsorbed. Each fragment is alone in its cell on a clean face, where a film that grows is crowded and rough. Energies are electronic, with no zero-point energy unless they say so. The slab is Al66Ta18, with its lowest 48 atoms held, in a cell of 1.40 nm² by 25 Å, with a dipole correction. Its k-mesh is 2×2 shifted for structures and 3×3 for energies, which are extrapolated from a Gaussian smearing of 0.2 eV. Each energy had a search for lower electronic states. rev-vdW-DF2's also tested for a magnet, and the other methods have spin only where it found one. Free molecules and solids were relaxed in rev-vdW-DF2 too, in cells and meshes of their own, and each method has one cutoff for them and the slab. Atoms count as bonded within 1.22 times the sum of their covalent radii plus 0.1 Å, and hollows of different stacking aren't told apart. Wavenumbers are with the slab held still, so by the reduced mass the stretch of a bond to one of its atoms is too low, by up to about half where that atom is much the lighter.", "search": "The learned potential PET-MAD relaxed 112 starts, which were made by docking it at random sites. It then tried 96 changes to the lowest. Another learned potential relaxed 144 more starts. DFT relaxed 3 of the proposed structures.", "known_errors": ["Against 9 binding energies of H, O and small molecules on Ru, Rh and Ir, derived from measurements, the mean absolute error was 0.33 eV (29% of the mean size) in rev-vdW-DF2, 0.49 (43%) in r²SCAN+rVV10, 0.33 (29%) in optB88-vdW and 0.29 (25%) in RPBE. In rev-vdW-DF2, all of them were too strong. RPBE's error is mostly that of NH₃ and two alkanes, which it binds too weakly or not at all. In rev-vdW-DF2, 7 differences between them of over 0.2 eV (0.61 on average) were 25% off, and 100% had the right sign. So rev-vdW-DF2 missed our pass mark (0.2 eV and 25%, with differences under 50% off and 85% right in sign). Trends between faces are barely tested. No measured case had a halogen, a precursor or a large ligand, or was on Mo or a compound.", "In all 26 whole reactions that were checked against tabulated enthalpies (of metal halides, carbonyls and RuO₄), all four methods put the way from the gaseous precursor to the film too far uphill, by a mean 1.6 to 1.9 eV a molecule (47% to 57% of the mean size). Their spread doesn't show this error, and how it's shared among the steps is unknown.", "A random 75 early fragments were searched again, about three times as hard and from another seed. In rev-vdW-DF2 that found a state over 0.1 eV lower (3% of a mean formation energy) in 6 of them, by at most 0.8 eV. The larger ones among them had had about 50 to 65 starts on PET-MAD, where later ones have 112."], "first_starts_that_became_something_else_on_PET-MAD": {"Al(N(CH3)2)* + I*": 7}, "formation_energy_eV": {"reaction": "Al(solid) + 2 CH4(g) + NH3(g) + HI(g) → Al(N(CH3)2)I* + 3 H2(g)", "rev-vdW-DF2": -1.2, "r²SCAN+rVV10": -1.1, "optB88-vdW": -1.39, "RPBE": 0.2, "range": "1.59 eV, 163% of their mean size (0.29 eV without RPBE)", "signs": "differ, but only by RPBE's"}, "in_rev-vdW-DF2": {"bonded": "Al to 4 Al and 1 Ta; N to 1 Al", "bonds_to_the_slab_Å": {"Al1–Ta(s)": [2.62], "Al1–Al(s)": [2.75, 2.83, 3.04, 3.05], "N6–Al(s)": [2.05]}, "own_bonds_Å": {"Al1–N6": 1.95, "C2–N6": 1.48, "N6–C7": 1.48, "Al1–I11": 2.57}, "bader_charge_e": -0.39, "bader_charges_e": {"Al1": 1.23, "C2": 0.29, "N6": -1.51, "C7": 0.28, "I11": -0.72}, "work_function_eV": {"clean": 4.01, "with_it": 3.84}, "d_band_centre_of_the_bonded_atoms_when_clean_eV": 0.47, "largest_move_of_a_slab_atom_Å": 0.19, "poses_and_their_eV_above_it_on_the_structures_mesh": [["Al to 4 Al and 1 Ta; N to 1 Al", 0.0], ["Al to 5 Al; N to 1 Al", 0.67]], "structure_Å": "Al1 0.00 0.00 1.37; C2 0.58 2.38 2.98; H3 -0.34 2.79 2.53; H4 1.28 3.22 3.14; H5 0.32 1.94 3.96; N6 1.19 1.37 2.09; C7 2.40 0.83 2.74; H8 3.15 1.63 2.91; H9 2.15 0.38 3.71; H10 2.87 0.05 2.10; I11 -1.21 -1.22 3.28; Ta(s) -0.01 -0.18 -1.25; Al(s) 1.38 -2.34 -0.01; Al(s) -1.42 2.00 -0.05; Al(s) -1.40 -2.34 0.00; Al(s) 1.43 2.02 0.16"}, "run_times": ["a search for a fragment's poses with the learned potential PET-MAD (95 atoms): 559 s on 16 vCPUs (AMD EPYC).", "relaxations with a learned potential, and not DFT (95 atoms): 22 s on one shared H100.", "rev-vdW-DF2 relaxation of a slab, 4 runs (84 to 95 atoms): 35 to 230 s each on 16 vCPUs (AMD EPYC, Intel Xeon).", "rev-vdW-DF2 single point on a slab, with a search for lower electronic states, 3 runs (84 to 95 atoms): 18 to 495 s each on 16 vCPUs (AMD EPYC, Intel Xeon).", "r²SCAN+rVV10 single point on a slab, with a search for lower electronic states, 2 runs (84 to 95 atoms): 126 to 253 s each on 16 vCPUs (AMD EPYC, Intel Xeon).", "optB88-vdW single point on a slab, with a search for lower electronic states, 2 runs (84 to 95 atoms): 29 to 122 s each on 16 vCPUs (AMD EPYC, Intel Xeon).", "RPBE single point on a slab, with a search for lower electronic states, 2 runs (84 to 95 atoms): 28 to 107 s each on 16 vCPUs (AMD EPYC).", "rev-vdW-DF2 force constants of an adsorbate by finite differences in the DFT code, 2 runs (95 atoms): 486 to 700 s each on 16 vCPUs (AMD EPYC)."]}